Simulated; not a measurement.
{"formula": "CuHg2GaS4", "space_group": "I-4", "property": "effective masses", "method": {"name": "r²SCAN without spin–orbit coupling or phonons, as the bare bands' conductivity masses, averaged over each edge's carriers at 300 K", "program": "The DFT code and BoltzTraP2 26.3.1"}, "notes": ["A carrier's mass is the harmonic mean over directions.", "The distance to the next band is the least at one k-point, among the states within 0.1 eV of the edge.", "A density-of-states mass gives the effective density of states at 300 K, and can lie under the conductivity mass where a band isn't parabolic.", "Spin–orbit coupling splits a degenerate valence top, and can make the holes' density-of-states mass lighter.", "The remaining notes are on the crystal's structure and ground state.", "The ground state's two gaps alone don't show whether spin–orbit coupling has inverted the bands.", "r²SCAN puts Cu's and Ag's filled d levels too high, so such a compound's gap is typically 0.6 to 1.1 eV too narrow, and can close."], "caution": "Some of these results are doubtful; see the notes after them.", "values": {"electron_mass_mₑ": 0.06, "electron_masses_by_direction_mₑ": {"in the ab plane": 0.056, "along c": 0.07}, "electron_density_of_states_mass_mₑ": 0.049, "effective_density_of_conduction_states_at_300_K_per_cm3": 2.7e+17, "conduction_bottom_at": "Γ", "distance_to_the_next_conduction_band_eV": 2.08, "hole_mass_mₑ": 0.95, "hole_masses_by_direction_mₑ": {"in the ab plane": 0.97, "along c": 0.9}, "hole_density_of_states_mass_mₑ": 2.0, "effective_density_of_valence_states_at_300_K_per_cm3": 6.9e+19, "valence_top_at": "Γ", "distance_to_the_next_valence_band_eV": 0.0}, "structure": {"cell": {"a": 5.661, "c": 10.972}, "sites": [["Cu", "2a", 0, 0, 0], ["Hg", "2b", 0, 0, 0.5], ["Hg", "2c", 0, 0.5, 0.25], ["Ga", "2d", 0, 0.5, 0.75], ["S", "8g", 0.2075, 0.2506, 0.8758]], "relaxed_in": "r²SCAN", "starting_structure": "a calculated one from the Alexandria database"}, "ground_state": {"method": "r²SCAN", "program": "dft", "energy_above_hull_meV_per_atom": 17, "magnetic_order": "none"}, "notes_on_the_results": {"notes": ["Two bands meet at the valence top.", "The gap of these bands, 0.18 eV, is well under HSE06's with spin–orbit coupling, 0.97, so a light band's mass is probably too light."], "on_the_method": {"known_error": "These bands' gap is far from HSE06's, which our tests don't cover, and a light band's mass can then be off by a factor of two or more."}}, "run_times": {"this_property": ["r²SCAN single point with band energies, 2 runs (8 atoms, 128 k-points): 16 s (bands at 48 k-points) and 21 s (bands at 1 k-point) on 4 vCPUs.", "r²SCAN single point with band energies, 5 runs (8 atoms, 128 k-points): from 9 s (bands at 200 k-points) to 15 s (bands at 320 k-points) on 16 vCPUs (AMD EPYC), summing to 59 s.", "BoltzTraP2, band interpolation and Boltzmann transport (8 atoms, 4 bands, 725 irreducible k-points): 24 s on 4 vCPUs (Intel Xeon).", "Together these used 20 vCPU-minutes."]}}